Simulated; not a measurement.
{"material": "amorphous SiO₂/largely crystalline HfO₂ with an oxide layer of 75% Ho and 25% Ti", "family": "dipole layers between amorphous silica and largely crystalline hafnia", "design": {"dopant": "Ti", "codopant": "Ho", "share": 75}, "added_cations_1e14_per_cm2": {"Ho": 5.44, "Ti": 1.81}, "method": "Learned potentials made this structure. NEP89 quenched the two films, and PET-MAD relaxed them, and then, with every mass set to 25 u, melted the middle of the stack at 5000 K, held it at 3200 K for 4.5 ps, cooled it to 1400 K in 9 ps and then to 100 K, and relaxed it. r²SCAN in our DFT code at 500 eV (PAW, Γ point, dipole correction) then relaxed it for up to 12 steps, towards 0.12 eV/Å. Atoms tagged 0 stayed where the potentials put them, and those tagged 2 moved as one body. The undoped stacks' and crystalline oxides' values were calculated beforehand in our DFT code, with the same PAW files. A threshold shift is the vacuum step of a blank, which is the same stack with a layer of HfO₂, less this stack's. The learned potential is poor for open 4f shells, so it melted Y in place of Ho, and only the DFT relaxation tells the two apart. There Ho is trivalent, with its 4f electrons held in the core, so their levels are left out of the gap.", "check_against_measurements": "This method missed its check: for six elements, differences between mean shifts were 0.32 V off, where 0.25 was allowed and predicting no change gives 0.44. That supports a large change's direction, and not its size. The other quantities are unchecked. No measured shift was compared for Ho. Measured with Ti alone, in other stacks: about +0.25 V for 1 nm of its oxide (Maeng et al., Applied Physics Letters 96, 082905, 2010).", "limits": "There is no silicon channel, gate metal or fixed charge, and the layer was put at the interface by hand. The potentials have no explicit long-range electrostatics. PET-MAD's energies favour large dipoles more than r²SCAN's do, so it probably exaggerates differences between layers. The slab's free faces can set its gap. The melt's height is fixed by an assumed volume for each oxide, which the added thickness mostly repeats.", "note": "This is one small glass. Its step scatters from glass to glass by 0.6 to 1.2 V, depending on the layer, so only the mean of many is a prediction. A state's shares are as our DFT code divides it among the atoms, and another division would give other shares.", "caution": "Some of these results are doubtful; see the notes after them.", "zero_of_the_shifts": "The blank only adds HfO₂ to HfO₂, which should shift nothing, yet its vacuum step lies 0.26 ± 0.05 V from that of the stack with no layer, for an unknown cause. So the zero of these shifts is unsure by about that much, and those from the blank were mostly more negative than the measured ones. This layer's mean shift is negative from the blank and positive from the stack with no layer, so the calculation doesn't show which way it moves a threshold.", "threshold_shift_of_all_cells_V": {"mean": -0.199, "standard_error": 0.074, "cells": 127, "mean_from_the_stack_with_no_layer": 0.061}, "r2SCAN": {"vacuum_step_hafnia_less_silica_eV": -2.107, "slab_gap_eV": 4.04, "highest_filled_state_shares": {"O": 0.95, "Si": 0.01, "Hf": 0.03, "Ho": 0.01, "Ti": 0.0}, "lowest_empty_state_shares": {"O": 0.22, "Si": 0.02, "Hf": 0.0, "Ho": 0.0, "Ti": 0.76}, "threshold_shift_V": 0.462, "largest_force_left_eV_per_angstrom": 0.111, "dopants": {"Ho": {"effective_coordination_number": 5.05, "oxygen_bond_angstrom": 2.262, "share_of_its_oxygens_on_Si": 0.43, "share_of_its_oxygens_on_Hf": 0.52}, "Ti": {"effective_coordination_number": 3.82, "oxygen_bond_angstrom": 1.849, "share_of_its_oxygens_on_Si": 0.62, "share_of_its_oxygens_on_Hf": 0.12}}, "Si_O_Si_bridges": 41, "oxygens_on_one_Si": 14, "O_O_bonds": 0}, "structure_from_the_learned_potentials": {"cell_angstrom": [10.5, 10.5, 29.0], "elements": "O Si Si O O Si Si O O Si O O Si O O O O O Si O O O O O O O O O Si O O Si O O O Si Si O O O Si O O O Si O O Si O O Si Si Si O Si O O O O Si O O Si Si Si O Si Si O O O O O O Hf O Hf Hf O O O O Hf Hf O Hf O O O O O O Hf Hf O O Hf Hf O O Hf O O Hf Hf O O O O Hf Hf O O Hf O O Hf O O O O O Hf O O Hf O Hf O Hf O O O O Hf O O O Hf O O O O Hf Ho Ho O O O O Ho O O O O O Ti Ho Ho Ho O O Ti O O", "tags": "011101000001011010001111010101010000000011110111101000111001010111011001112211222121221112221211221122122221111211211122121212111222221211221121111111111111111111111", "positions_angstrom": [[0.079, 10.281, 7.659], [9.932, 2.573, 10.207], [7.226, 5.692, 10.845], [0.73, 3.463, 9.772], [1.404, 2.57, 7.455], [7.054, 3.41, 9.064], [5.028, 10.358, 7.023], [2.867, 2.865, 5.345], [10.083, 4.404, 7.678], [9.795, 4.608, 6.067], [2.537, 8.238, 8.427], [8.549, 3.065, 9.594], [1.362, 2.436, 5.833], [7.053, 6.718, 14.61], [6.852, 2.01, 12.23], [9.0, 10.304, 5.5], [8.275, 6.982, 10.727], [5.268, 10.115, 8.602], [1.043, 3.939, 8.255], [8.203, 4.44, 5.716], [8.69, 9.164, 9.179], [5.818, 6.285, 11.374], [9.261, 1.836, 13.886], [0.98, 6.526, 10.17], [4.459, 1.349, 6.719], [9.049, 9.267, 11.761], [0.972, 0.906, 5.443], [4.331, 8.302, 10.397], [0.024, 10.211, 6.021], [4.19, 5.592, 14.451], [4.045, 9.175, 6.49], [5.438, 1.992, 11.322], [6.815, 3.069, 7.499], [0.403, 8.743, 5.5], [2.076, 5.134, 7.86], [9.358, 0.05, 8.711], [3.682, 5.298, 8.082], [0.218, 3.483, 5.306], [10.279, 6.094, 5.617], [7.656, 1.917, 5.38], [4.326, 6.734, 10.88], [0.574, 0.298, 12.325], [8.023, 4.653, 11.803], [4.886, 0.465, 11.047], [0.621, 7.326, 6.24], [3.915, 5.671, 9.684], [1.426, 2.312, 13.842], [5.228, 9.645, 10.164], [6.657, 9.147, 10.728], [2.228, 7.192, 6.029], [0.212, 9.318, 11.739], [4.264, 2.882, 6.191], [7.805, 0.562, 6.245], [8.265, 0.832, 7.79], [7.961, 5.4, 14.834], [5.947, 2.569, 9.876], [6.931, 5.006, 9.392], [6.435, 10.212, 6.24], [4.238, 3.925, 7.448], [2.987, 6.475, 13.787], [4.31, 6.599, 7.328], [0.722, 9.068, 10.184], [3.308, 7.849, 7.038], [0.162, 1.695, 13.044], [1.111, 7.784, 9.171], [9.952, 0.998, 9.871], [7.058, 3.302, 5.928], [8.142, 8.62, 10.596], [3.36, 6.727, 12.2], [5.545, 3.432, 5.311], [0.199, 7.421, 7.824], [10.383, 7.681, 15.811], [8.364, 5.311, 16.431], [3.118, 0.269, 16.23], [4.208, 3.702, 22.168], [0.326, 3.705, 23.642], [5.605, 8.852, 19.566], [3.083, 0.017, 18.267], [5.623, 5.457, 21.685], [3.093, 5.452, 21.88], [2.767, 0.2, 23.69], [4.414, 0.205, 20.023], [6.871, 1.951, 23.268], [5.847, 1.787, 19.542], [8.345, 5.452, 21.88], [6.872, 8.95, 23.268], [2.139, 1.927, 18.237], [7.284, 3.978, 14.354], [0.623, 8.091, 12.687], [8.017, 7.2, 23.692], [5.576, 3.705, 23.64], [5.62, 1.955, 21.683], [5.724, 5.6, 19.505], [1.622, 8.949, 23.27], [7.548, 2.321, 18.552], [10.017, 3.612, 19.81], [1.622, 5.451, 23.271], [4.209, 7.202, 22.169], [7.092, 7.715, 17.011], [1.556, 9.18, 17.644], [1.622, 1.951, 23.268], [0.326, 0.204, 23.642], [4.883, 3.651, 19.863], [9.459, 3.702, 22.168], [9.458, 7.203, 22.168], [0.325, 7.206, 23.644], [0.371, 1.956, 21.685], [1.722, 7.369, 19.617], [9.677, 0.253, 20.048], [0.438, 8.872, 19.478], [0.846, 5.657, 19.668], [3.094, 8.951, 21.88], [2.254, 4.429, 19.082], [3.569, 3.628, 17.881], [8.017, 0.2, 23.691], [4.745, 1.73, 17.854], [8.447, 6.898, 18.252], [10.218, 5.654, 18.008], [2.767, 7.198, 23.693], [3.094, 1.953, 21.879], [9.662, 7.185, 20.045], [8.344, 8.952, 21.88], [5.193, 0.341, 15.98], [2.768, 3.701, 23.694], [4.671, 9.231, 17.816], [9.458, 0.202, 22.167], [6.918, 10.472, 19.526], [8.418, 0.316, 18.231], [9.985, 1.606, 17.901], [4.207, 0.202, 22.167], [5.575, 0.206, 23.641], [0.373, 5.456, 21.686], [8.344, 1.953, 21.878], [5.575, 7.205, 23.644], [9.005, 3.74, 17.949], [0.372, 8.955, 21.684], [1.697, 10.498, 19.821], [5.721, 9.131, 15.053], [6.872, 5.451, 23.27], [5.622, 8.955, 21.685], [4.492, 7.18, 20.063], [9.273, 8.935, 18.119], [8.018, 3.701, 23.693], [0.603, 1.74, 19.604], [5.163, 7.133, 15.879], [0.14, 6.111, 12.107], [2.768, 7.698, 14.9], [7.609, 5.056, 18.877], [0.422, 10.313, 15.306], [4.787, 5.351, 17.711], [7.927, 8.805, 15.405], [10.027, 2.752, 11.836], [1.631, 5.548, 13.733], [5.011, 1.821, 14.808], [4.354, 2.896, 12.04], [10.264, 3.521, 16.373], [8.068, 3.067, 12.984], [0.358, 5.462, 15.688], [1.128, 1.817, 16.08], [3.678, 3.292, 14.032], [2.695, 3.595, 16.123], [6.951, 7.358, 19.578], [1.258, 8.856, 15.783], [9.401, 5.496, 14.03], [7.329, 0.153, 16.552]]}, "structure_after_r2SCAN": {"cell_angstrom": [10.5, 10.5, 29.0], "elements": "O Si Si O O Si Si O O Si O O Si O O O O O Si O O O O O O O O O Si O O Si O O O Si Si O O O Si O O O Si O O Si O O Si Si Si O Si O O O O Si O O Si Si Si O Si Si O O O O O O Hf O Hf Hf O O O O Hf Hf O Hf O O O O O O Hf Hf O O Hf Hf O O Hf O O Hf Hf O O O O Hf Hf O O Hf O O Hf O O O O O Hf O O Hf O Hf O Hf O O O O Hf O O O Hf O O O O Hf Ho Ho O O O O Ho O O O O O Ti Ho Ho Ho O O Ti O O", "tags": "011101000001011010001111010101010000000011110111101000111001010111011001112211222121221112221211221122122221111211211122121212111222221211221121111111111111111111111", "positions_angstrom": [[0.079, 10.281, 7.659], [9.934, 2.56, 10.167], [7.239, 5.643, 10.806], [0.726, 3.473, 9.772], [1.404, 2.57, 7.455], [7.043, 3.382, 9.053], [5.028, 10.358, 7.023], [2.867, 2.865, 5.345], [10.083, 4.404, 7.678], [9.795, 4.608, 6.067], [2.537, 8.238, 8.427], [8.546, 3.037, 9.568], [1.362, 2.436, 5.833], [7.28, 6.53, 14.334], [6.819, 1.909, 12.132], [9.0, 10.304, 5.5], [8.272, 6.932, 10.651], [5.268, 10.115, 8.602], [1.043, 3.939, 8.255], [8.203, 4.44, 5.716], [8.704, 9.166, 9.196], [5.849, 6.258, 11.358], [9.203, 1.601, 13.711], [1.036, 6.455, 10.122], [4.459, 1.349, 6.719], [9.052, 9.138, 11.795], [0.972, 0.906, 5.443], [4.371, 8.252, 10.332], [0.024, 10.211, 6.021], [4.311, 5.385, 14.281], [4.045, 9.175, 6.49], [5.406, 1.934, 11.246], [6.815, 3.069, 7.499], [0.403, 8.743, 5.5], [2.076, 5.134, 7.86], [9.358, 0.05, 8.711], [3.682, 5.298, 8.082], [0.218, 3.483, 5.306], [10.279, 6.094, 5.617], [7.656, 1.917, 5.38], [4.38, 6.696, 10.819], [0.596, 0.164, 12.255], [8.001, 4.566, 11.729], [4.838, 0.407, 11.032], [0.621, 7.326, 6.24], [3.944, 5.62, 9.666], [1.402, 2.146, 13.743], [5.241, 9.613, 10.146], [6.672, 9.142, 10.739], [2.228, 7.192, 6.029], [0.213, 9.172, 11.739], [4.264, 2.882, 6.191], [7.805, 0.562, 6.245], [8.265, 0.832, 7.79], [8.11, 5.174, 14.61], [5.935, 2.502, 9.81], [6.906, 4.977, 9.354], [6.435, 10.212, 6.24], [4.238, 3.925, 7.448], [3.097, 6.254, 13.643], [4.31, 6.599, 7.328], [0.713, 8.98, 10.187], [3.308, 7.849, 7.038], [0.132, 1.559, 12.932], [1.127, 7.738, 9.154], [9.971, 0.984, 9.864], [7.058, 3.302, 5.928], [8.14, 8.568, 10.583], [3.382, 6.668, 12.098], [5.545, 3.432, 5.311], [0.199, 7.421, 7.824], [10.496, 7.159, 15.56], [8.538, 5.068, 16.183], [3.31, -0.134, 15.9], [4.43, 3.127, 21.822], [0.548, 3.13, 23.296], [5.806, 8.275, 19.179], [3.263, -0.552, 17.902], [5.846, 4.882, 21.339], [3.316, 4.877, 21.534], [2.99, -0.374, 23.344], [4.612, -0.373, 19.645], [7.094, 1.376, 22.922], [6.03, 1.22, 19.216], [8.567, 4.877, 21.534], [7.095, 8.375, 22.922], [2.34, 1.388, 17.895], [7.303, 3.791, 14.242], [0.622, 7.924, 12.677], [8.239, 6.625, 23.346], [5.799, 3.13, 23.294], [5.843, 1.38, 21.337], [5.923, 5.031, 19.178], [1.845, 8.374, 22.924], [7.75, 1.787, 18.327], [10.19, 3.058, 19.53], [1.845, 4.876, 22.924], [4.431, 6.627, 21.823], [7.243, 7.455, 16.749], [1.7, 8.706, 17.297], [1.844, 1.376, 22.922], [0.549, -0.37, 23.295], [5.06, 3.074, 19.553], [9.682, 3.127, 21.822], [9.681, 6.628, 21.822], [0.548, 6.631, 23.298], [0.594, 1.381, 21.338], [1.929, 6.827, 19.214], [9.892, -0.284, 19.718], [0.639, 8.339, 19.141], [1.049, 5.128, 19.345], [3.317, 8.376, 21.534], [2.435, 3.805, 18.909], [3.713, 3.14, 17.603], [8.24, -0.374, 23.345], [4.96, 1.23, 17.501], [8.625, 6.452, 17.87], [10.437, 5.09, 17.694], [2.989, 6.624, 23.347], [3.316, 1.378, 21.533], [9.875, 6.64, 19.694], [8.566, 8.377, 21.534], [5.319, 0.169, 15.606], [2.991, 3.126, 23.348], [4.751, 8.544, 17.463], [9.68, -0.372, 21.821], [7.102, 9.903, 19.155], [8.614, -0.191, 17.901], [10.196, 1.101, 17.61], [4.43, -0.372, 21.821], [5.798, -0.369, 23.295], [0.596, 4.881, 21.34], [8.567, 1.378, 21.532], [5.798, 6.63, 23.298], [9.152, 3.233, 17.725], [0.595, 8.38, 21.338], [1.91, 9.958, 19.485], [5.875, 8.898, 14.73], [7.095, 4.876, 22.924], [5.845, 8.38, 21.339], [4.704, 6.619, 19.73], [9.483, 8.44, 17.809], [8.241, 3.126, 23.346], [0.828, 1.205, 19.282], [5.312, 7.005, 15.65], [0.262, 5.922, 12.023], [2.86, 7.462, 14.722], [7.794, 4.534, 18.54], [0.366, 9.909, 15.13], [4.94, 4.786, 17.443], [8.047, 8.544, 15.046], [10.051, 2.698, 11.794], [1.794, 5.249, 13.54], [4.984, 1.722, 14.583], [4.301, 2.86, 11.9], [10.243, 3.01, 16.048], [8.083, 2.93, 12.861], [0.523, 4.895, 15.483], [1.204, 1.363, 15.865], [3.608, 3.198, 13.862], [2.616, 3.362, 15.959], [7.148, 6.795, 19.231], [1.253, 8.409, 15.476], [9.55, 5.071, 13.809], [7.497, -0.175, 16.24]]}, "notes_on_the_results": {"known_limit": "Where our DFT code holds a lanthanide's 4f shell in the core, it uses pslibrary's PAW files with an added f projector. That projector was set by agreement with VASP, so a repeat in VASP isn't wholly independent. "}, "run_times": ["melt and quench of 2 cells with the learned potential PET-MAD, 64 runs (165 atoms): 2,099 to 6,058 s each on 4 vCPUs (AMD EPYC, Intel Xeon).", "r²SCAN relaxation in our DFT code, 128 runs (165 atoms): 140 to 911 s each on 16 vCPUs (AMD EPYC, Intel Xeon).", "HSE06 single point in our DFT code, 4 runs (165 atoms): 481 to 736 s each on 16 vCPUs (AMD EPYC)."]}